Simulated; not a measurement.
{"formula": "(HBr)(Br2)", "space_group": "P-1", "property": "spin–orbit splittings at the band edges", "method": {"name": "r²SCAN with spin–orbit coupling", "program": "dft", "known_error": "In our tests on 11 semiconductors with no atom heavier than tellurium, r²SCAN's split-off energies were typically 5% under the measured ones (in Carrier and Wei, arXiv:cond-mat/0403409), while its gaps are usually too narrow, and its spin splittings have had only one test against measurement (Sakano et al., arXiv:1205.3005)."}, "notes": ["The bands, and so the gap, were made self-consistent with spin–orbit coupling, with no atom moved.", "The crystal has an inversion, which with time reversal keeps every level twofold, so no band's spins are split.", "Coordinates of k are in the reciprocal axes of the conventional cell."], "caution": "The crystal's structure or ground state is in some doubt; see the notes after the results.", "values": {"r²SCAN_gap_without_the_coupling_eV": 1.79, "r²SCAN_gap_with_the_coupling_eV": 1.71, "valence_top_at": "near k = (0.42, 0.21, −0.33)", "conduction_bottom_at": "near k = (−0.01, 0.49, 0.49)", "valence_spin_splitting_meV": 0, "valence_spin_splitting_coefficient_α_eV_Å": 0, "conduction_spin_splitting_meV": 0, "conduction_spin_splitting_coefficient_α_eV_Å": 0}, "structure": {"cell": {"a": 4.909, "b": 6.574, "c": 7.116, "alpha": 70.95, "beta": 104.15, "gamma": 95.32}, "sites": [["H", "2i", 0.2551, 0.3882, 0.2497], ["Br", "2i", -0.0084, 0.7551, 0.7505], ["Br", "2i", 0.3643, 0.8908, 0.2516], ["Br", "2i", 0.3689, 0.3865, 0.7522]], "relaxed_in": "r²SCAN+rVV10", "starting_structure": "a guess, made by putting other elements into another crystal's structure, and relaxing or resizing it with learned potentials"}, "ground_state": {"method": "r²SCAN+rVV10", "program": "dft", "energy_above_hull_meV_per_atom": 7, "magnetic_order": "none"}, "notes_on_the_results": {"notes": ["Without the coupling, neither edge is a threefold level that lies clear of the other bands, so no split-off energy is given.", "The remaining notes are on the crystal's structure and ground state.", "The crystal's relaxation moved far from the starting structure.", "In our tests on crystals of molecules, so narrow a gap in r²SCAN+rVV10 was typically 25 to 40% narrower than HSE06's, which may itself be too narrow."]}, "run_times": {"this_property": ["r²SCAN single point (8 atoms, 45 k-points): 7 s on 4 vCPUs (Intel Xeon).", "r²SCAN single point (8 atoms, 200 k-points): 5 s on 16 vCPUs (Intel Xeon).", "r²SCAN single point with band energies (8 atoms, 45 k-points, bands at 185 k-points): 5 s on 16 vCPUs (Intel Xeon).", "r²SCAN single point with band energies, 2 runs (8 atoms, 45 k-points): 10 s (bands at 30 k-points) and 11 s (bands at 44 k-points) on 4 vCPUs (Intel Xeon).", "r²SCAN+SOC single point with band energies (8 atoms, 45 k-points, with a search for the band edges over many further k-points): 17 s on 16 vCPUs (Intel Xeon).", "Together these used 9.1 vCPU-minutes."]}}